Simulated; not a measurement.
{"step": "(MeCp)* + O* → cyclo[C(CH2)CHCHCHCH]* + OH*", "abbreviations": {"MeCp": "methylcyclopentadienyl, C6H7"}, "face": "Pt(111)", "about": "Part of a network of reactions for the thermal atomic layer deposition of Pt on itself. The slab was cut from the crystal at rev-vdW-DF2's lattice (a = 3.954 Å), and is 6.8 Å thick, with its lowest 50% of atoms held. In rev-vdW-DF2's tests of this slab with Cl, CO and an adatom, a finer k-mesh than the energies' moved an energy of adsorption by up to 0.02 eV (1.5%), a wider cell (where the site was the same) by 0.03 eV (1.7%), and more held layers by 0.04 eV (2.7%), where the percentages are of those energies' mean size.", "method": "Plane-wave PAW DFT in our DFT code. rev-vdW-DF2 made the structures and vibrations, from starts that learned potentials proposed, and r²SCAN+rVV10, optB88-vdW and RPBE are single points on those structures. optB88-vdW is close kin to rev-vdW-DF2, so their agreement shows little, and RPBE has no dispersion, so it binds large fragments too weakly. A star marks what is adsorbed. Each fragment is alone in its cell on a clean face, where a film that grows is crowded and rough. Energies are electronic, with no zero-point energy unless they say so. The slab is Pt76, with its lowest 38 atoms held, in a cell of 1.29 nm² by 25 Å, with a dipole correction. Its k-mesh is 2×2 shifted for structures and 3×3 shifted for energies, which are extrapolated from a Gaussian smearing of 0.2 eV. Each energy had a search for lower electronic states. rev-vdW-DF2's also tested for a magnet, and the other methods have spin only where it found one. Wavenumbers are with the slab held still, so by the reduced mass the stretch of a bond to one of its atoms is too low, by up to about half where that atom is much the lighter. Reactants and products are each at their lowest found, and apart, from runs that aren't among those timed here. Atoms count as bonded within 1.22 times the sum of their covalent radii plus 0.1 Å, and hollows of different stacking aren't told apart.", "search": "The learned potential PET-MAD began 18 scans and 40 guesses with the bonds half made, and refined the lowest, which it also tried at 24 other places. Another learned potential climbed from 32 copies of the lowest tops. DFT tried 2 of the lowest paths, and a lower one may exist. Moves between sites and conformers are taken to be faster than the step. One calculator jumped between all these structures, which is the likely cause of any warning on its trajectory's energy.", "known_errors": ["Against 15 barriers of small molecules on Ru, Rh, Ir and NiAl, derived from measurements (three are those of functionals that match molecular beams, one of them RPBE), the mean absolute error was 0.41 eV (46% of the mean size) in rev-vdW-DF2, 0.50 (55%) in r²SCAN+rVV10, 0.35 (39%) in optB88-vdW and 0.16 (18%) in RPBE. On average rev-vdW-DF2 put the 7 from the gas 0.56 eV (77%) too low, the 5 splittings on the surface 0.29 eV (31%) too low and the 3 recombinations 0.28 eV (22%) too high. In rev-vdW-DF2, 29 differences between them of over 0.2 eV (0.87 on average) were 58% off, and 86% had the right sign. So rev-vdW-DF2 missed our pass mark (0.2 eV and 25%, with differences under 50% off and 85% right in sign). RPBE met it. Trends between faces are barely tested. No measured case had a halogen, a precursor or a large ligand, or was on Mo or a silicide.", "A random 162 steps were searched again on PET-MAD alone, about three times as hard and from another seed. In rev-vdW-DF2 its top was over 0.1 eV lower (about 14% of a typical barrier) in 24, and that much higher in 11. Only 10 of the lower ones were converged saddles that lead to the products, and those were at most 0.5 eV lower.", "As a test of the program alone, VASP made r²SCAN+rVV10 single points on the same structures for 1099 steps of smaller fragments without spin. Its barriers differed from our DFT code's by a mean 0.004 eV (0.6% of their mean size), and by at most 0.03."], "outcome": "The top is a saddle that was converged on DFT's forces, with a negative curvature along its mode. DFT relaxations from its two sides gave the structures before and after it. Those could stop at 0.05 eV/Å, so either may be a shelf and no true minimum.", "top_above_the_reactants_eV": {"rev-vdW-DF2": 0.87, "r²SCAN+rVV10": 0.95, "optB88-vdW": 0.87, "RPBE": 0.89, "range": "0.08 eV, 9% of their mean size (0.08 eV without RPBE)"}, "reaction_energy_eV": {"rev-vdW-DF2": -0.3, "r²SCAN+rVV10": -0.32, "optB88-vdW": -0.28, "RPBE": -0.22, "range": "0.10 eV, 36% of their mean size (0.04 eV without RPBE)", "signs": "agree"}, "rates": {"about": "By transition-state theory, at kT/h over the highest in free energy of the top and the two sides, with no tunnelling, diffusion or count of equivalent paths. Where two fragments meet, a constant is per site, and is to be multiplied by both coverages. The adsorbate's atoms vibrate harmonically on a rigid slab, with imaginary modes and those under 50 cm⁻¹ raised to that, which understates the entropy of what is loosely bound.", "°C": [200, 300, 400], "forward": {"rev-vdW-DF2_zero_point_change_to_the_top_eV": -0.15, "rev-vdW-DF2_prefactor_over_the_top_at_300_°C_per_s": "3.9e+12", "log10_rate_constant_per_s": {"rev-vdW-DF2": [4.9, 6.3, 7.2], "r²SCAN+rVV10": [4.0, 5.5, 6.6], "optB88-vdW": [4.9, 6.2, 7.2], "RPBE": [4.6, 6.0, 7.0], "range": [0.9, 0.8, 0.6], "range_without_RPBE": [0.9, 0.8, 0.6]}}, "backward": {"rev-vdW-DF2_zero_point_change_to_the_top_eV": -0.14, "rev-vdW-DF2_prefactor_over_the_top_at_300_°C_per_s": "3.7e+12", "log10_rate_constant_per_s": {"rev-vdW-DF2": [1.6, 3.5, 4.9], "r²SCAN+rVV10": [0.5, 2.6, 4.1], "optB88-vdW": [1.8, 3.7, 5.0], "RPBE": [2.1, 4.0, 5.3], "range": [1.6, 1.4, 1.2], "range_without_RPBE": [1.3, 1.1, 0.9]}}}, "in_rev-vdW-DF2": {"apart": {"(MeCp)*": "C to 1 Pt (×5)", "O*": "O to 3 Pt", "cyclo[C(CH2)CHCHCHCH]*": "C to 1 Pt (×5)", "OH*": "O to 2 Pt"}, "along_the_path": {"before": {"eV_against_the_top_on_the_structures_mesh": -0.71, "parting_C1–H3_Å": 1.09, "forming_H3–O14_Å": 2.16, "bonded": "C to 1 Pt (×5); O to 3 Pt"}, "top": {"eV_against_the_top_on_the_structures_mesh": 0.0, "parting_C1–H3_Å": 1.4, "forming_H3–O14_Å": 1.18, "bonded": "C to 1 Pt (×4); O to 3 Pt"}, "after": {"eV_against_the_top_on_the_structures_mesh": -0.11, "parting_C1–H3_Å": 1.81, "forming_H3–O14_Å": 1.01, "bonded": "C to 1 Pt (×4); O to 3 Pt"}}, "at_the_top": {"bonds_to_the_slab_Å": {"C6–Pt(s)": [2.22], "C8–Pt(s)": [2.2], "C10–Pt(s)": [2.1], "C12–Pt(s)": [2.14], "O14–Pt(s)": [2.1, 2.12, 2.2]}, "own_bonds_Å": {"C1–H3": 1.4, "C1–C5": 1.4, "C5–C6": 1.47, "C6–C8": 1.44, "C8–C10": 1.49, "C5–C12": 1.47, "C10–C12": 1.51, "H3–O14": 1.18}, "bader_charge_e": -0.39, "bader_charges_e": {"C1": -0.14, "C5": -0.0, "C6": -0.06, "C8": -0.05, "C10": -0.04, "C12": -0.06, "O14": -0.85}, "work_function_eV": {"clean": 5.95, "with_it": 4.79}, "d_band_centre_of_the_bonded_atoms_when_clean_eV": -2.18, "largest_move_of_a_slab_atom_Å": 0.23, "wavenumbers_cm-1": "1082i 106 142 166 243 297 308 334 355 403 429 557 607 625 634 662 750 832 862 877 910 912 923 939 959 987 1037 1164 1177 1210 1214 1271 1281 1327 1394 1518 3000 3008 3046 3076 3096 3102", "structure_Å": "C1 0.00 0.00 3.27; H2 0.16 0.93 3.82; H3 -0.79 0.51 2.24; H4 -0.73 -0.69 3.71; C5 1.10 -0.55 2.61; C6 2.38 0.12 2.37; H7 2.59 1.12 2.76; C8 3.37 -0.89 2.16; H9 4.42 -0.78 2.43; C10 2.72 -2.22 2.05; H11 3.13 -3.03 2.68; C12 1.24 -1.94 2.16; H13 0.61 -2.71 2.62; O14 -1.30 0.85 1.23; Pt(s) 2.92 0.05 0.22; Pt(s) 3.16 -2.81 0.09; Pt(s) 0.61 -1.76 0.12; Pt(s) 0.36 1.15 -0.07; Pt(s) -2.01 -0.70 0.02; Pt(s) -2.36 2.33 0.00"}}, "run_times": ["a search for a fragment's poses with the learned potential PET-MAD (89 atoms): 804 s on 16 vCPUs (Intel Xeon).", "a search for a step's saddles with the learned potential PET-MAD (90 atoms): 1,602 s on 16 vCPUs (Intel Xeon).", "rev-vdW-DF2 search for a saddle and its ends in our DFT code, with the learned potential PET-MAD choosing the steps (90 atoms): 2,824 s on 16 vCPUs (Intel Xeon).", "rev-vdW-DF2 relaxation of a slab in our DFT code (76 atoms): 85 s on 16 vCPUs (Intel Xeon).", "rev-vdW-DF2 single point on a slab in our DFT code, with a search for lower electronic states, 3 runs (76 to 90 atoms): 26 to 777 s each on 16 vCPUs (AMD EPYC).", "r²SCAN+rVV10 single point on a slab in our DFT code, with a search for lower electronic states, 2 runs (76 to 90 atoms): 201 to 371 s each on 16 vCPUs (AMD EPYC).", "optB88-vdW single point on a slab in our DFT code, with a search for lower electronic states, 2 runs (76 to 90 atoms): 106 to 226 s each on 16 vCPUs (AMD EPYC, Intel Xeon).", "RPBE single point on a slab in our DFT code, with a search for lower electronic states, 2 runs (76 to 90 atoms): 88 to 174 s each on 16 vCPUs (Intel Xeon).", "searches for saddles and their ends with a learned potential, and not DFT (90 atoms): 11 s on one shared H100.", "rev-vdW-DF2 force constants of an adsorbate by finite differences in our DFT code, 3 runs (90 atoms): 508 to 1,221 s each on 16 vCPUs (AMD EPYC, Intel Xeon)."]}